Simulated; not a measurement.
{"title": "S in place of Si, by its depth in Si(001)-2×1, strained by −3.0% in its plane", "sort": "surface segregation", "process": "epitaxy on Si from the vapour, or its doping, pretreatment or contamination", "equation": "S (deep) + Si (shallow) → S (shallow) + Si (deep)", "surface": "Si(001)-2×1, strained by −3.0% in its plane: rows of dimers, eight to a cell. It is clean.", "series": [{"series": "surface segregation, as the dopant changes (crystal: Si; face: (001)-2×1; cover: none; strain: strained by −3.0% in its plane)", "what_changes": "the dopant", "here": "S"}, {"series": "surface segregation, as the strain changes (dopant: S; crystal: Si; face: (001)-2×1; cover: none)", "what_changes": "the strain", "here": "strained by −3.0% in its plane"}, {"series": "surface segregation, as the crystal changes (dopant: S; face: (001)-2×1; cover: none; strain: strained by −3.0% in its plane)", "what_changes": "the crystal", "here": "Si"}, {"series": "surface segregation, as the cover changes (dopant: S; crystal: Si; face: (001)-2×1; strain: strained by −3.0% in its plane)", "what_changes": "the cover", "here": "none"}], "method": {"slab": "The slab has 14 atomic layers, and was built, before its strain, at the bulk's r²SCAN+rVV10 lattice constants. Its lowest two layers are held, as is the underside's ending of H. The top's reconstruction and cover were chosen, and weren't tested against others. The dopant was relaxed from the lattice's sites, and from those with four neighbours in the lattice also with one bond stretched. No other form, such as an interstitial, was searched for. For this record DFT relaxed all but the 64 held atoms of the slab's 256 (Si₂₂₃H₃₂S), in a periodic cell of 14.91 by 14.91 Å at 90° (2.22 nm²) that is 32.5 Å high.", "dft": "Plane-wave PAW DFT in our DFT code, with a cutoff of 510 eV (around which the plane waves fade out), the single k-point (0.25, 0.25), Gaussian smearing of 0.02 eV and a dipole correction. Structures were converged on r²SCAN+rVV10's own forces, to 0.03 eV/Å unless a doubt says otherwise, by our optimiser, in which a learned potential only chooses the next point. Each energy is then a single point with a search for lower electronic states, magnetic ones included. The values in HSE06-D3(BJ), rev-vdW-DF2 and RPBE are such single points on r²SCAN+rVV10's structures, and not those methods' own minima or saddles. RPBE has no dispersion term, so can put a state that dispersion binds, as it does a large adsorbed molecule, far too high. The values on a finer k-mesh are single points on the same structures.", "search": "Each slab was relaxed by DFT from the built lattice, with no search for rebuilt forms, so a lower form may exist.", "warnings": "The optimiser's points go through the program's interface for dynamics, which can warn of a trajectory's energy whenever the search jumps to an unrelated structure. A real change of electronic state at a given structure shows against its single point, and is then listed as a doubt."}, "known_errors": ["This sort of step missed our check against measurements. Against 6 measured segregation enthalpies on Si(001) and Ge(001), r²SCAN+rVV10 was off by 0.29 eV on average (53% of their mean size), and too low in 4. On the same structures the error was 0.30 eV (53%) in HSE06-D3(BJ), 0.26 eV (47%) in rev-vdW-DF2, 0.28 eV (51%) in RPBE. Of 9 differences over 0.3 eV between those cases, r²SCAN+rVV10 had the right sign in 8, and was off by 0.39 eV (72%) on average. The references are all one laboratory's, from growth that may not have reached equilibrium, and no compound was checked.", "On our structures, mostly of non-metals, VASP's single points repeated 133 of r²SCAN+rVV10's barriers to 0.008 eV on average (1% of their mean size), and 159 reaction energies to 0.012 eV (1%). A finer k-mesh moved such values by under 0.01 eV on average (under 1%), and by 0.17 eV at most.", "Segregation energies can depend more on the k-mesh than that average, where the dopant gives a carrier. A dopant can also give its carrier to the surface's own states, and its energy then needn't have levelled off by the deep reference's layer.", "Energies are electronic ones, extrapolated to no smearing, with no zero-point, thermal or entropy terms and no spin–orbit coupling. They hold for this slab and coverage, and the slab's size wasn't varied for this case."], "doubts": ["Some of these results are doubtful; see the notes after them."], "values": [{"quantity": "segregation energy to the top atomic layer", "definition": "The neutral slab's energy with the S atom there, less that with it in the ninth atomic layer, so it's negative where the shallower site is favoured. There is one S atom to 222 Å² of the face, so neither state is the dilute bulk's. A state whose carrier was spread out was also relaxed from the structure and moments of one in which it's trapped.", "eV": {"r²SCAN+rVV10": -3.19, "HSE06-D3(BJ)": -3.49, "rev-vdW-DF2": -2.89, "RPBE": -2.92, "r²SCAN+rVV10 on a finer k-mesh": -3.16}, "agreement": "The slab's 3 methods with dispersion agree on the sign, and span 0.60 eV, or 19% of r²SCAN+rVV10's value. RPBE, without dispersion, has the same sign as r²SCAN+rVV10."}, {"quantity": "segregation energy to the second atomic layer", "definition": "As for the value before, at this site.", "eV": {"r²SCAN+rVV10": -1.33, "HSE06-D3(BJ)": -1.62, "rev-vdW-DF2": -1.07, "RPBE": -1.03, "r²SCAN+rVV10 on a finer k-mesh": -1.31}, "agreement": "The slab's 3 methods with dispersion agree on the sign, and span 0.55 eV, or 41% of r²SCAN+rVV10's value. RPBE, without dispersion, has the same sign as r²SCAN+rVV10."}, {"quantity": "segregation energy to the third atomic layer (between the dimer rows)", "definition": "As for the value before, at this site.", "eV": {"r²SCAN+rVV10": -0.22, "HSE06-D3(BJ)": -0.37, "rev-vdW-DF2": -0.1, "RPBE": -0.14, "r²SCAN+rVV10 on a finer k-mesh": -0.2}, "agreement": "The slab's 3 methods with dispersion agree on the sign, and span 0.27 eV, or 123% of r²SCAN+rVV10's value. RPBE, without dispersion, has the same sign as r²SCAN+rVV10."}, {"quantity": "segregation energy to the third atomic layer (under a dimer row)", "definition": "As for the value before, at this site.", "eV": {"r²SCAN+rVV10": -1.34, "HSE06-D3(BJ)": -1.53, "rev-vdW-DF2": -1.0, "RPBE": -1.0, "r²SCAN+rVV10 on a finer k-mesh": -1.31}, "agreement": "The slab's 3 methods with dispersion agree on the sign, and span 0.53 eV, or 40% of r²SCAN+rVV10's value. RPBE, without dispersion, has the same sign as r²SCAN+rVV10."}, {"quantity": "segregation energy to the fourth atomic layer (between the dimer rows)", "definition": "As for the value before, at this site.", "eV": {"r²SCAN+rVV10": -0.22, "HSE06-D3(BJ)": -0.23, "rev-vdW-DF2": -0.23, "RPBE": -0.24, "r²SCAN+rVV10 on a finer k-mesh": -0.23}, "agreement": "The slab's 3 methods with dispersion agree on the sign, and span 0.01 eV, or 5% of r²SCAN+rVV10's value. RPBE, without dispersion, has the same sign as r²SCAN+rVV10."}, {"quantity": "segregation energy to the fourth atomic layer (under a dimer row)", "definition": "As for the value before, at this site.", "eV": {"r²SCAN+rVV10": -1.57, "HSE06-D3(BJ)": -1.42, "rev-vdW-DF2": -1.23, "RPBE": -1.31, "r²SCAN+rVV10 on a finer k-mesh": -1.55}, "agreement": "The slab's 3 methods with dispersion agree on the sign, and span 0.34 eV, or 22% of r²SCAN+rVV10's value. RPBE, without dispersion, has the same sign as r²SCAN+rVV10."}, {"quantity": "segregation energy to the sixth atomic layer", "definition": "As for the value before, at this site.", "eV": {"r²SCAN+rVV10": -0.12, "HSE06-D3(BJ)": -0.14, "rev-vdW-DF2": -0.09, "RPBE": -0.08, "r²SCAN+rVV10 on a finer k-mesh": -0.16}, "agreement": "The slab's 3 methods with dispersion agree on the sign, and span 0.05 eV, or 42% of r²SCAN+rVV10's value. RPBE, without dispersion, has the same sign as r²SCAN+rVV10."}], "notes": ["HSE06-D3(BJ)'s values are less sure, since the program warned of the state “S in the top atomic layer”, the state “S in the second atomic layer”, the state “S in the third atomic layer (between the dimer rows)”, the state “S in the third atomic layer (under a dimer row)”, the state “S in the fourth atomic layer (between the dimer rows)”, the state “S in the fourth atomic layer (under a dimer row)”, the state “S in the sixth atomic layer” and the state “S in the ninth atomic layer” (dispersion reference change, gap may close).", "RPBE's values are less sure, since the program warned of the state “S in the sixth atomic layer” (unconfirmed state).", "r²SCAN+rVV10 on a finer k-mesh's values are less sure, since the program warned of the state “S in the sixth atomic layer” (uncompensated moments, unconfirmed state).", "In r²SCAN+rVV10 on a finer k-mesh the atoms' moments differ much from r²SCAN+rVV10's in the state “S in the fourth atomic layer (between the dimer rows)”."], "states": {"about": "All of these are r²SCAN+rVV10's, unless a key names another method. An atom's number is its place in the cell, and a bonded neighbour is any atom within about 1.3 times the sum of the covalent radii, which at a saddle can be a mere contact. Bader's charges are left out where their basins were doubtful, and on a slab with covalent bonds between like atoms, where their signs can mislead. Löwdin's are on another scale, and are too positive by the electrons that their orbitals miss, as their mean shows. Atoms' moments are Hirshfeld's. A slab's gap and edges are those of the whole thin slab at its k-points, surface states and underside included, so they aren't the material's own. Those points omit Γ, so they can overstate even the slab's gap, and serve only to compare states. The dipole is the whole cell's, and is positive where its positive end is on top.", "each": [{"state": "S in the top atomic layer", "formula": "Si₂₂₃H₃₂S", "forms_relaxed_by_dft": 3, "bonded_neighbours_Å": {"S11": "Si27 2.26, Si23 2.26, Si12 2.44"}, "loewdin_charges_e": {"S11": -0.11, "mean of all atoms": 0.04}, "gap_eV": {"r²SCAN+rVV10": 0.72, "HSE06-D3(BJ)": 1.13}, "band_edges_from_the_vacuum_eV": {"r²SCAN+rVV10": {"highest_filled": -5.31, "lowest_empty": -4.59}, "HSE06-D3(BJ)": {"highest_filled": -5.51, "lowest_empty": -4.38}}, "dipole_e_Å": -0.33, "positions_Å": "S11 7.99 7.46 24.80; Si12 10.39 7.46 25.23; Si23 7.61 5.57 23.61; Si27 7.61 9.34 23.61"}, {"state": "S in the second atomic layer", "formula": "Si₂₂₃H₃₂S", "forms_relaxed_by_dft": 6, "bonded_neighbours_Å": {"S23": "Si39 2.26, Si38 2.31, Si7 2.42, Si11 2.43"}, "loewdin_charges_e": {"S23": 0.04, "mean of all atoms": 0.04}, "moments_muB": {"cell": 0.0, "Si12": 0.54, "Si8": -0.53}, "gap_eV": {"r²SCAN+rVV10": 0.62, "HSE06-D3(BJ)": 0.94}, "band_edges_from_the_vacuum_eV": {"r²SCAN+rVV10": {"highest_filled": -5.24, "lowest_empty": -4.62}, "HSE06-D3(BJ)": {"highest_filled": -5.36, "lowest_empty": -4.41}}, "dipole_e_Å": -0.38, "positions_Å": "Si7 7.91 3.88 25.13; Si11 7.85 7.36 25.12; S23 7.57 5.60 23.47; Si38 5.58 5.60 22.30; Si39 9.36 5.59 22.09"}, {"state": "S in the third atomic layer (between the dimer rows)", "formula": "Si₂₂₃H₃₂S", "forms_relaxed_by_dft": 3, "bonded_neighbours_Å": {"S38": "Si58 2.34, Si54 2.34, Si22 2.51, Si23 2.52"}, "loewdin_charges_e": {"S38": -0.03, "mean of all atoms": 0.04}, "moments_muB": {"cell": 0.0, "Si8": -0.44, "Si9": 0.44}, "gap_eV": {"r²SCAN+rVV10": 0.47, "HSE06-D3(BJ)": 0.72}, "band_edges_from_the_vacuum_eV": {"r²SCAN+rVV10": {"highest_filled": -5.08, "lowest_empty": -4.6}, "HSE06-D3(BJ)": {"highest_filled": -5.14, "lowest_empty": -4.42}}, "dipole_e_Å": -0.5, "positions_Å": "Si22 3.50 5.83 23.69; Si23 7.69 5.35 23.70; S38 5.59 5.59 22.32; Si54 5.60 3.71 20.94; Si58 5.58 7.48 20.94"}, {"state": "S in the third atomic layer (under a dimer row)", "formula": "Si₂₂₃H₃₂S", "forms_relaxed_by_dft": 3, "bonded_neighbours_Å": {"S39": "Si55 2.26, Si59 2.26, Si23 2.44, Si24 2.44"}, "loewdin_charges_e": {"S39": -0.01, "mean of all atoms": 0.04}, "moments_muB": {"cell": 2.0, "Si8": 0.52, "Si11": 0.52}, "gap_eV": {"r²SCAN+rVV10": 0.54, "HSE06-D3(BJ)": 0.84}, "band_edges_from_the_vacuum_eV": {"r²SCAN+rVV10": {"highest_filled": -5.2, "lowest_empty": -4.67}, "HSE06-D3(BJ)": {"highest_filled": -5.31, "lowest_empty": -4.48}}, "dipole_e_Å": -0.51, "positions_Å": "Si23 7.59 5.50 23.71; Si24 11.05 5.69 23.71; S39 9.32 5.59 21.99; Si55 9.32 3.72 20.72; Si59 9.32 7.47 20.72"}, {"state": "S in the fourth atomic layer (between the dimer rows)", "formula": "Si₂₂₃H₃₂S", "forms_relaxed_by_dft": 4, "bonded_neighbours_Å": {"S58": "Si75 2.38, Si74 2.40, Si42 2.46, Si38 2.47"}, "loewdin_charges_e": {"S58": -0.06, "mean of all atoms": 0.04}, "gap_eV": {"r²SCAN+rVV10": 0.16, "HSE06-D3(BJ)": 0.26}, "band_edges_from_the_vacuum_eV": {"r²SCAN+rVV10": {"highest_filled": -4.76, "lowest_empty": -4.6}, "HSE06-D3(BJ)": {"highest_filled": -4.66, "lowest_empty": -4.41}}, "dipole_e_Å": -0.43, "positions_Å": "Si38 5.59 5.54 22.49; Si42 5.60 9.37 22.49; S58 5.61 7.45 20.94; Si74 3.75 7.46 19.41; Si75 7.43 7.45 19.41"}, {"state": "S in the fourth atomic layer (under a dimer row)", "formula": "Si₂₂₃H₃₂S", "forms_relaxed_by_dft": 4, "bonded_neighbours_Å": {"S59": "Si76 2.18, Si75 2.18"}, "loewdin_charges_e": {"S59": -0.24, "mean of all atoms": 0.04}, "gap_eV": {"r²SCAN+rVV10": 0.48, "HSE06-D3(BJ)": 0.79}, "band_edges_from_the_vacuum_eV": {"r²SCAN+rVV10": {"highest_filled": -5.06, "lowest_empty": -4.58}, "HSE06-D3(BJ)": {"highest_filled": -5.17, "lowest_empty": -4.38}}, "dipole_e_Å": -0.42, "positions_Å": "S59 9.33 7.46 20.67; Si75 7.50 7.46 19.47; Si76 11.17 7.46 19.48"}, {"state": "S in the sixth atomic layer", "formula": "Si₂₂₃H₃₂S", "forms_relaxed_by_dft": 4, "bonded_neighbours_Å": {"S87": "Si102 2.33, Si71 2.37, Si103 2.44, Si75 2.44"}, "loewdin_charges_e": {"S87": -0.03, "mean of all atoms": 0.04}, "moments_muB": {"cell": 0.0, "Si103": -0.11}, "gap_eV": {"r²SCAN+rVV10": 0.12, "HSE06-D3(BJ)": 0.19}, "band_edges_from_the_vacuum_eV": {"r²SCAN+rVV10": {"highest_filled": -4.74, "lowest_empty": -4.62}, "HSE06-D3(BJ)": {"highest_filled": -4.62, "lowest_empty": -4.43}}, "dipole_e_Å": -0.58, "positions_Å": "Si71 7.41 3.72 19.52; Si75 7.33 7.53 19.60; S87 7.42 5.61 18.09; Si102 5.56 5.59 16.67; Si103 9.39 5.56 16.65"}, {"state": "S in the ninth atomic layer", "formula": "Si₂₂₃H₃₂S", "forms_relaxed_by_dft": 4, "bonded_neighbours_Å": {"S139": "Si151 2.38, Si122 2.38, Si155 2.38, Si123 2.49"}, "loewdin_charges_e": {"S139": -0.05, "mean of all atoms": 0.04}, "moments_muB": {"cell": 0.0}, "gap_eV": {"r²SCAN+rVV10": 0.13, "HSE06-D3(BJ)": 0.17}, "band_edges_from_the_vacuum_eV": {"r²SCAN+rVV10": {"highest_filled": -4.73, "lowest_empty": -4.59}, "HSE06-D3(BJ)": {"highest_filled": -4.58, "lowest_empty": -4.41}}, "dipole_e_Å": -0.69, "positions_Å": "Si122 5.57 7.46 15.34; Si123 9.42 7.44 15.47; S139 7.47 7.46 13.91; Si151 7.46 5.55 12.49; Si155 7.44 9.37 12.49"}]}, "notes_on_the_results": {"doubts": ["In the deep reference the dopant's carrier is spread out, while with the dopant in some shallower sites it's trapped on one other atom. Those values include that trapping, which a hybrid tends to favour.", "As DFT relaxed the state “S in the fourth atomic layer (under a dimer row)”, Si7–Si39 and Si15–Si43 formed, and Si39–S59 and Si43–S59 parted.", "The slab is bonded otherwise in the state “S in the fourth atomic layer (under a dimer row)” than in “S in the ninth atomic layer” (Si8–Si39 and Si16–Si43 formed, and Si39–S59 and Si43–S59 parted), so the energy between them includes that rebuilding.", "The program warned of the electronic state or energy of the state “S in the third atomic layer (under a dimer row)” (changed order).", "The program warned of the electronic state or energy of the state “S in the sixth atomic layer” (unconfirmed state)."]}, "run_times": ["r²SCAN+rVV10 relaxation in our DFT code, with the learned potential PET-MAD choosing the steps, 39 runs (256 atoms): 146 to 2,289 s each on 16 vCPUs (AMD EPYC, Intel Xeon).", "r²SCAN+rVV10 single point in our DFT code, with a search for lower electronic states, 43 runs (256 atoms): 335 to 2,705 s each on 16 vCPUs (AMD EPYC, AMD EPYC 9755, Intel Xeon, Intel Xeon 6975P-C).", "rev-vdW-DF2 single point in our DFT code, with a search for lower electronic states, 8 runs (256 atoms): 143 to 599 s each on 16 vCPUs (AMD EPYC, AMD EPYC 9755, Intel Xeon).", "RPBE single point in our DFT code, with a search for lower electronic states, 8 runs (256 atoms): 151 to 4,601 s each on 16 vCPUs (AMD EPYC, Intel Xeon, Intel Xeon Platinum 8488C).", "HSE06-D3(BJ) single point in our DFT code, with a search for lower electronic states, 8 runs (256 atoms): 33 to 67 s each on one H100.", "r²SCAN+rVV10 single point in our DFT code, with a search for lower electronic states, 8 runs (256 atoms): 596 to 1,962 s each on 60 vCPUs (AMD EPYC).", "a run of our DFT code that needed more memory, 4 runs (256 atoms): 553 to 2,698 s each on 16 vCPUs (Intel Xeon).", "r²SCAN+rVV10 relaxation in our DFT code, with the learned potential PET-MAD choosing the steps, 4 runs (256 atoms): 280 to 1,033 s each on 32 vCPUs (AMD EPYC, Intel Xeon)."]}